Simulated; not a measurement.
{"series": "A free film of monoclinic (P2₁/c) Hf0.5Zr0.5O2 with (111) faces, at its crystal's own lattice, with 4 × (H2O taken up) on each face of the cell", "what_changes": "the thickness", "about": "These values are gathered from the members' own records, and the series may have further members that aren't given here. A pair of members is compared in the methods that have both. The methods disagree on it if two put it in opposite orders, each by more than any stated margin, and it's otherwise too close to tell if one is within that margin. Signs are counted likewise. A percentage is null where the mean size is within the margin. Agreement between methods doesn't show that they're right.", "quantities": [{"quantity": "the mean surface energy of its two faces, against free H2O at 0 K, in J/m²", "methods_and_checks": ["Single points, in VASP unless another code is named, on r²SCAN+rVV10 structures that the learned potential PET-MAD searched, at 0 K with static nuclei. One-shot HSE06 is HSE06's energy and levels on r²SCAN+rVV10's orbitals, without self-consistency. r²SCAN+rVV10's adsorption energies of water, with no vibrations, against 10 heats measured on oxides' powders: 39% off on average (our mark is 25%), and 10 are too large in size; the changes between them are 59% off (mark 50%), and 26 of 33 go the right way. This missed our marks. r²SCAN+rVV10's adsorption energies of water and ammonia, with no vibrations, against 6 from thermal desorption off single faces of TiO2 and MgO: 24% off on average (our mark is 25%), and 5 are too large in size; the changes between them are 40% off (mark 50%), and 6 of 6 go the right way. This met our marks. r²SCAN+rVV10's surface energies with water, against 7 measured on powders: 62% off on average (our mark is 25%), and 0 are too large in size; the changes between them are 92% off (mark 50%), and 13 of 17 go the right way. This missed our marks. A search with twice the effort, from another seed, found a lower form, by over 0.02 J/m², in 3 of 34 films with an ending or moved ions that keep their phase. The largest gain was 0.09 J/m², or 8% of their mean surface energy. The records give the forms so found, but a film with no such start may have missed as much."], "members": [{"member": "2 layers", "r²SCAN+rVV10": -0.172, "r²SCAN": -0.195, "PBEsol": -0.241, "LDA": -0.529, "one-shot HSE06": -0.071, "HSE06": -0.077}, {"member": "3 layers", "r²SCAN+rVV10": -0.169, "r²SCAN": -0.198, "PBEsol": -0.239, "LDA": -0.527, "one-shot HSE06": -0.075, "HSE06": -0.081}, {"member": "5 layers", "r²SCAN+rVV10": -0.161, "r²SCAN": -0.193, "PBEsol": -0.235, "LDA": -0.524, "one-shot HSE06": -0.068}, {"member": "8 layers", "r²SCAN+rVV10": -0.161, "r²SCAN": -0.194, "PBEsol": -0.236, "LDA": -0.524, "one-shot HSE06": -0.069}], "agreement": {"margin": 0.02, "all methods": {"on_each_member's_sign": {"agree": 4, "disagree": 0}, "on_each_pair's_order": {"agree": 0, "disagree": 0, "too_close_to_tell": 6}}, "r²SCAN against r²SCAN+rVV10": {"on_each_member's_sign": {"agree": 4, "disagree": 0}, "on_each_pair's_order": {"agree": 0, "disagree": 0, "too_close_to_tell": 6}, "mean_difference": -0.0293, "mean_absolute_difference_as_percent_of_the_mean_size": 17.6, "mean_absolute_difference_in_changes_between_members_as_percent_of_their_mean_size": null}, "PBEsol against r²SCAN+rVV10": {"on_each_member's_sign": {"agree": 4, "disagree": 0}, "on_each_pair's_order": {"agree": 0, "disagree": 0, "too_close_to_tell": 6}, "mean_difference": -0.072, "mean_absolute_difference_as_percent_of_the_mean_size": 43.4, "mean_absolute_difference_in_changes_between_members_as_percent_of_their_mean_size": null}, "LDA against r²SCAN+rVV10": {"on_each_member's_sign": {"agree": 4, "disagree": 0}, "on_each_pair's_order": {"agree": 0, "disagree": 0, "too_close_to_tell": 6}, "mean_difference": -0.36, "mean_absolute_difference_as_percent_of_the_mean_size": 217.3, "mean_absolute_difference_in_changes_between_members_as_percent_of_their_mean_size": null}, "one-shot HSE06 against r²SCAN+rVV10": {"on_each_member's_sign": {"agree": 4, "disagree": 0}, "on_each_pair's_order": {"agree": 0, "disagree": 0, "too_close_to_tell": 6}, "mean_difference": 0.095, "mean_absolute_difference_as_percent_of_the_mean_size": 57.3, "mean_absolute_difference_in_changes_between_members_as_percent_of_their_mean_size": null}, "HSE06 against r²SCAN+rVV10": {"on_each_member's_sign": {"agree": 2, "disagree": 0}, "on_each_pair's_order": {"agree": 0, "disagree": 0, "too_close_to_tell": 1}, "mean_difference": 0.0915, "mean_absolute_difference_as_percent_of_the_mean_size": 53.7, "mean_absolute_difference_in_changes_between_members_as_percent_of_their_mean_size": null}}}, {"quantity": "the film's energy over the compound's usual crystal, against free H2O at 0 K, in meV per cation", "methods_and_checks": ["Single points, in VASP unless another code is named, on r²SCAN+rVV10 structures that the learned potential PET-MAD searched, at 0 K with static nuclei. One-shot HSE06 is HSE06's energy and levels on r²SCAN+rVV10's orbitals, without self-consistency. r²SCAN+rVV10's adsorption energies of water, with no vibrations, against 10 heats measured on oxides' powders: 39% off on average (our mark is 25%), and 10 are too large in size; the changes between them are 59% off (mark 50%), and 26 of 33 go the right way. This missed our marks. r²SCAN+rVV10's adsorption energies of water and ammonia, with no vibrations, against 6 from thermal desorption off single faces of TiO2 and MgO: 24% off on average (our mark is 25%), and 5 are too large in size; the changes between them are 40% off (mark 50%), and 6 of 6 go the right way. This met our marks. r²SCAN+rVV10's surface energies with water, against 7 measured on powders: 62% off on average (our mark is 25%), and 0 are too large in size; the changes between them are 92% off (mark 50%), and 13 of 17 go the right way. This missed our marks. A search with twice the effort, from another seed, found a lower form, by over 0.02 J/m², in 3 of 34 films with an ending or moved ions that keep their phase. The largest gain was 0.09 J/m², or 8% of their mean surface energy. The records give the forms so found, but a film with no such start may have missed as much."], "members": [{"member": "2 layers", "r²SCAN+rVV10": -131.3, "r²SCAN": -149.4, "PBEsol": -183.9, "LDA": -404.7, "one-shot HSE06": -54.0, "HSE06": -59.0}, {"member": "3 layers", "r²SCAN+rVV10": -86.3, "r²SCAN": -101.0, "PBEsol": -121.9, "LDA": -268.8, "one-shot HSE06": -38.0, "HSE06": -41.4}, {"member": "5 layers", "r²SCAN+rVV10": -49.1, "r²SCAN": -58.9, "PBEsol": -71.9, "LDA": -160.3, "one-shot HSE06": -20.7}, {"member": "8 layers", "r²SCAN+rVV10": -30.7, "r²SCAN": -37.1, "PBEsol": -45.1, "LDA": -100.1, "one-shot HSE06": -13.1}], "agreement": {"margin": 3.0, "all methods": {"on_each_member's_sign": {"agree": 4, "disagree": 0}, "on_each_pair's_order": {"agree": 6, "disagree": 0}}, "r²SCAN against r²SCAN+rVV10": {"on_each_member's_sign": {"agree": 4, "disagree": 0}, "on_each_pair's_order": {"agree": 6, "disagree": 0}, "mean_difference": -12.2, "mean_absolute_difference_as_percent_of_the_mean_size": 16.5, "mean_absolute_difference_in_changes_between_members_as_percent_of_their_mean_size": 11.8}, "PBEsol against r²SCAN+rVV10": {"on_each_member's_sign": {"agree": 4, "disagree": 0}, "on_each_pair's_order": {"agree": 6, "disagree": 0}, "mean_difference": -31.4, "mean_absolute_difference_as_percent_of_the_mean_size": 42.2, "mean_absolute_difference_in_changes_between_members_as_percent_of_their_mean_size": 37.6}, "LDA against r²SCAN+rVV10": {"on_each_member's_sign": {"agree": 4, "disagree": 0}, "on_each_pair's_order": {"agree": 6, "disagree": 0}, "mean_difference": -159.0, "mean_absolute_difference_as_percent_of_the_mean_size": 214.0, "mean_absolute_difference_in_changes_between_members_as_percent_of_their_mean_size": 201.6}, "one-shot HSE06 against r²SCAN+rVV10": {"on_each_member's_sign": {"agree": 4, "disagree": 0}, "on_each_pair's_order": {"agree": 6, "disagree": 0}, "mean_difference": 42.9, "mean_absolute_difference_as_percent_of_the_mean_size": 57.7, "mean_absolute_difference_in_changes_between_members_as_percent_of_their_mean_size": 58.7}, "HSE06 against r²SCAN+rVV10": {"on_each_member's_sign": {"agree": 2, "disagree": 0}, "on_each_pair's_order": {"agree": 1, "disagree": 0}, "mean_difference": 58.6, "mean_absolute_difference_as_percent_of_the_mean_size": 53.9, "mean_absolute_difference_in_changes_between_members_as_percent_of_their_mean_size": 60.9}}}, {"quantity": "the film's gap, in eV", "methods_and_checks": ["Single points, in VASP unless another code is named, on r²SCAN+rVV10 structures that the learned potential PET-MAD searched, at 0 K with static nuclei. One-shot HSE06 is HSE06's energy and levels on r²SCAN+rVV10's orbitals, without self-consistency. The crystals' ionisation energies in HSE06, one-shot or self-consistent, against 9 from photoemission on oxides and GaN: 7% off on average (our mark is 10%), and 3 are too large in size; the changes between them are 71% off (mark 50%), and 24 of 27 go the right way. This missed our marks. A search with twice the effort, from another seed, found a lower form, by over 0.02 J/m², in 3 of 34 films with an ending or moved ions that keep their phase. The largest gain was 0.09 J/m², or 8% of their mean surface energy. The records give the forms so found, but a film with no such start may have missed as much. With hydrogen on the faces, the levels depend on which of several nearly tied arrangements is lowest. In 33 of our first 94 watered films with several forms, those within 0.1 eV of each other differed by over 0.5 eV in the vacuum's step, and by up to 1.9 eV, or 30% of an ionisation energy. One-shot gaps are wider than self-consistent ones by 10% in TiO2, 32% in CeO2, and within 5% of them in our other compounds that had both."], "members": [{"member": "2 layers", "r²SCAN+rVV10": 4.68, "one-shot HSE06": 5.94, "HSE06": 5.84}, {"member": "3 layers", "r²SCAN+rVV10": 4.6, "one-shot HSE06": 5.81, "HSE06": 5.71}, {"member": "5 layers", "r²SCAN+rVV10": 4.41, "one-shot HSE06": 5.59}, {"member": "8 layers", "r²SCAN+rVV10": 4.32, "one-shot HSE06": 5.5}], "agreement": {"margin": 0.05, "all methods": {"on_each_member's_sign": {"agree": 4, "disagree": 0}, "on_each_pair's_order": {"agree": 6, "disagree": 0}}, "one-shot HSE06 against r²SCAN+rVV10": {"on_each_member's_sign": {"agree": 4, "disagree": 0}, "on_each_pair's_order": {"agree": 6, "disagree": 0}, "mean_difference": 1.21, "mean_absolute_difference_as_percent_of_the_mean_size": 26.8, "mean_absolute_difference_in_changes_between_members_as_percent_of_their_mean_size": 21.3}, "HSE06 against r²SCAN+rVV10": {"on_each_member's_sign": {"agree": 2, "disagree": 0}, "on_each_pair's_order": {"agree": 1, "disagree": 0}, "mean_difference": 1.14, "mean_absolute_difference_as_percent_of_the_mean_size": 24.5, "mean_absolute_difference_in_changes_between_members_as_percent_of_their_mean_size": 62.5}}}, {"quantity": "the crystal's ionisation energy through the film's faces, as their mean, in eV", "methods_and_checks": ["Single points, in VASP unless another code is named, on r²SCAN+rVV10 structures that the learned potential PET-MAD searched, at 0 K with static nuclei. One-shot HSE06 is HSE06's energy and levels on r²SCAN+rVV10's orbitals, without self-consistency. The crystals' ionisation energies in HSE06, one-shot or self-consistent, against 9 from photoemission on oxides and GaN: 7% off on average (our mark is 10%), and 3 are too large in size; the changes between them are 71% off (mark 50%), and 24 of 27 go the right way. This missed our marks. A search with twice the effort, from another seed, found a lower form, by over 0.02 J/m², in 3 of 34 films with an ending or moved ions that keep their phase. The largest gain was 0.09 J/m², or 8% of their mean surface energy. The records give the forms so found, but a film with no such start may have missed as much. With hydrogen on the faces, the levels depend on which of several nearly tied arrangements is lowest. In 33 of our first 94 watered films with several forms, those within 0.1 eV of each other differed by over 0.5 eV in the vacuum's step, and by up to 1.9 eV, or 30% of an ionisation energy. One-shot gaps are wider than self-consistent ones by 10% in TiO2, 32% in CeO2, and within 5% of them in our other compounds that had both."], "members": [{"member": "2 layers", "r²SCAN+rVV10": 6.43, "one-shot HSE06": 7.16, "HSE06": 7.15}, {"member": "3 layers", "r²SCAN+rVV10": 6.33, "one-shot HSE06": 7.06, "HSE06": 7.04}, {"member": "5 layers", "r²SCAN+rVV10": 6.35, "one-shot HSE06": 7.08}, {"member": "8 layers", "r²SCAN+rVV10": 6.37, "one-shot HSE06": 7.1}], "agreement": {"margin": 0.05, "all methods": {"on_each_member's_sign": {"agree": 4, "disagree": 0}, "on_each_pair's_order": {"agree": 3, "disagree": 0, "too_close_to_tell": 3}}, "one-shot HSE06 against r²SCAN+rVV10": {"on_each_member's_sign": {"agree": 4, "disagree": 0}, "on_each_pair's_order": {"agree": 3, "disagree": 0, "too_close_to_tell": 3}, "mean_difference": 0.73, "mean_absolute_difference_as_percent_of_the_mean_size": 11.5, "mean_absolute_difference_in_changes_between_members_as_percent_of_their_mean_size": 0.0}, "HSE06 against r²SCAN+rVV10": {"on_each_member's_sign": {"agree": 2, "disagree": 0}, "on_each_pair's_order": {"agree": 1, "disagree": 0}, "mean_difference": 0.715, "mean_absolute_difference_as_percent_of_the_mean_size": 11.2, "mean_absolute_difference_in_changes_between_members_as_percent_of_their_mean_size": 10.0}}}, {"quantity": "the energy of the change from the bare film, against free H2O at 0 K, in eV for each (H2O taken up)", "methods_and_checks": ["Single points, in VASP unless another code is named, on r²SCAN+rVV10 structures that the learned potential PET-MAD searched, at 0 K with static nuclei. One-shot HSE06 is HSE06's energy and levels on r²SCAN+rVV10's orbitals, without self-consistency. r²SCAN+rVV10's adsorption energies of water, with no vibrations, against 10 heats measured on oxides' powders: 39% off on average (our mark is 25%), and 10 are too large in size; the changes between them are 59% off (mark 50%), and 26 of 33 go the right way. This missed our marks. r²SCAN+rVV10's adsorption energies of water and ammonia, with no vibrations, against 6 from thermal desorption off single faces of TiO2 and MgO: 24% off on average (our mark is 25%), and 5 are too large in size; the changes between them are 40% off (mark 50%), and 6 of 6 go the right way. This met our marks. r²SCAN+rVV10's surface energies with water, against 7 measured on powders: 62% off on average (our mark is 25%), and 0 are too large in size; the changes between them are 92% off (mark 50%), and 13 of 17 go the right way. This missed our marks. A search with twice the effort, from another seed, found a lower form, by over 0.02 J/m², in 3 of 34 films with an ending or moved ions that keep their phase. The largest gain was 0.09 J/m², or 8% of their mean surface energy. The records give the forms so found, but a film with no such start may have missed as much."], "members": [{"member": "2 layers", "r²SCAN+rVV10": -1.353, "r²SCAN": -1.205, "PBEsol": -1.187, "LDA": -1.591, "one-shot HSE06": -1.025, "HSE06": -1.029}, {"member": "3 layers", "r²SCAN+rVV10": -1.367, "r²SCAN": -1.216, "PBEsol": -1.194, "LDA": -1.597, "one-shot HSE06": -1.034, "HSE06": -1.037}, {"member": "5 layers", "r²SCAN+rVV10": -1.379, "r²SCAN": -1.225, "PBEsol": -1.204, "LDA": -1.607, "one-shot HSE06": -1.041}, {"member": "8 layers", "r²SCAN+rVV10": -1.38, "r²SCAN": -1.225, "PBEsol": -1.204, "LDA": -1.609, "one-shot HSE06": -1.041}], "agreement": {"margin": 0.03, "all methods": {"on_each_member's_sign": {"agree": 4, "disagree": 0}, "on_each_pair's_order": {"agree": 0, "disagree": 0, "too_close_to_tell": 6}}, "r²SCAN against r²SCAN+rVV10": {"on_each_member's_sign": {"agree": 4, "disagree": 0}, "on_each_pair's_order": {"agree": 0, "disagree": 0, "too_close_to_tell": 6}, "mean_difference": 0.152, "mean_absolute_difference_as_percent_of_the_mean_size": 11.1, "mean_absolute_difference_in_changes_between_members_as_percent_of_their_mean_size": null}, "PBEsol against r²SCAN+rVV10": {"on_each_member's_sign": {"agree": 4, "disagree": 0}, "on_each_pair's_order": {"agree": 0, "disagree": 0, "too_close_to_tell": 6}, "mean_difference": 0.172, "mean_absolute_difference_as_percent_of_the_mean_size": 12.6, "mean_absolute_difference_in_changes_between_members_as_percent_of_their_mean_size": null}, "LDA against r²SCAN+rVV10": {"on_each_member's_sign": {"agree": 4, "disagree": 0}, "on_each_pair's_order": {"agree": 0, "disagree": 0, "too_close_to_tell": 6}, "mean_difference": -0.231, "mean_absolute_difference_as_percent_of_the_mean_size": 16.9, "mean_absolute_difference_in_changes_between_members_as_percent_of_their_mean_size": null}, "one-shot HSE06 against r²SCAN+rVV10": {"on_each_member's_sign": {"agree": 4, "disagree": 0}, "on_each_pair's_order": {"agree": 0, "disagree": 0, "too_close_to_tell": 6}, "mean_difference": 0.335, "mean_absolute_difference_as_percent_of_the_mean_size": 24.4, "mean_absolute_difference_in_changes_between_members_as_percent_of_their_mean_size": null}, "HSE06 against r²SCAN+rVV10": {"on_each_member's_sign": {"agree": 2, "disagree": 0}, "on_each_pair's_order": {"agree": 0, "disagree": 0, "too_close_to_tell": 1}, "mean_difference": 0.327, "mean_absolute_difference_as_percent_of_the_mean_size": 24.0, "mean_absolute_difference_in_changes_between_members_as_percent_of_their_mean_size": null}}}, {"quantity": "the mean surface stress, in N/m", "methods_and_checks": ["Single points, in VASP unless another code is named, on r²SCAN+rVV10 structures that the learned potential PET-MAD searched, at 0 K with static nuclei. One-shot HSE06 is HSE06's energy and levels on r²SCAN+rVV10's orbitals, without self-consistency. It hasn't been checked against measurements. A search with twice the effort, from another seed, found a lower form, by over 0.02 J/m², in 3 of 34 films with an ending or moved ions that keep their phase. The largest gain was 0.09 J/m², or 8% of their mean surface energy. The records give the forms so found, but a film with no such start may have missed as much."], "members": [{"member": "2 layers", "r²SCAN+rVV10": 0.43}, {"member": "3 layers", "r²SCAN+rVV10": 0.3}, {"member": "5 layers", "r²SCAN+rVV10": 0.31}, {"member": "8 layers", "r²SCAN+rVV10": 0.34}]}]}